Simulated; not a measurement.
{"formula": "Be(H2PO2)2", "space_group": "P4_12_12", "property": "point defect", "of": {"defect": "interstitial Be"}, "method": {"name": "r²SCAN+rVV10 supercell at one k-point, searched from several starting structures in PBEsol, corrected for its size, and set against HSE06's band edges", "program": "VASP 6.6.1, with our DFT code for the band edges and the permittivity, and pydefect 0.10.1 for the correction"}, "notes": ["Charges from +2 to −2 were calculated, in a supercell of 176 atoms whose images lie 10.0 Å apart. There, at one mean-value k-point, away from Γ, VASP relaxed ten defect structures with PBEsol, and then, with r²SCAN+rVV10, the best at each charge that the defect held. A relaxation stops, often at its first step in the second functional, once it is predicted to gain under 4 meV more in the first or 8 meV in the second, and that gain is counted. One that runs out of steps may have up to 50 meV left. The size correction (after Kumagai and Oba) uses a static permittivity of 3.9 to 4.2 by axis.", "Each charge's spin was chosen at a k-point that splits degenerate levels, and in PBEsol unless another came close there, so a higher one may be the true one. Only its likeliest places were calculated, so a lower one may have been missed. Only the nearest neighbours are listed, so longer bonds may be left out.", "The remaining notes are on the crystal's structure and ground state.", "The gap in r²SCAN+rVV10 is typically 20 to 30% too narrow, by our tests."], "caution": "Some of these results are doubtful; see the notes after them.", "values": {"stable_charges": null, "transition_levels": null, "formation_energy_with_fermi_level_at_valence_band_top_eV": null, "formation_energy_with_fermi_level_in_mid_gap_eV": null}, "structure": {"cell": {"a": 4.998, "c": 19.024}, "sites": [["Be", "4a", 0.01, 0.01, 0], ["H", "8b", 0.0075, 0.1623, 0.1851], ["H", "8b", 0.018, 0.4378, 0.3543], ["P", "8b", 0.0036, 0.4411, 0.1752], ["O", "8b", 0.0565, 0.2197, 0.9362], ["O", "8b", 0.0617, 0.7113, 0.9715]], "relaxed_in": "r²SCAN+rVV10", "starting_structure": "a measured one from the Crystallography Open Database"}, "ground_state": {"method": "r²SCAN+rVV10", "program": "our DFT code", "energy_above_hull_meV_per_atom": 32, "magnetic_order": "none"}, "notes_on_the_results": {"notes": ["The band edges are HSE06's, by our DFT code, 7.5 eV apart. Aligned by the mean electrostatic potential, HSE06's valence-band top lies 0.71 eV below r²SCAN+rVV10's, and its conduction-band bottom 0.39 eV above r²SCAN+rVV10's, whose gap is 6.42 eV with the supercell's settings. Unless it is said below, a deep level stays put while those edges move, so its depth changes by that edge's shift.", "The defect's levels aren't settled, since at a charge of 0, −1 and −2 the whole cell rearranged. Started from the same rearrangement, the perfect supercell gains nothing that matters in PBEsol, so the rearrangement is the defect's own, and reaches too far for this cell.", "The study goes on without counting those runs of the defect, so none of the numbers below is settled. That leaves no calculated state at a charge of −1 and −2, though one there may be stable. It may lie far lower, so any formation energy below may be far too high, and any charge beyond those that were calculated is a guess. As the Fermi level rises through the gap, the defect's charge goes from +2 to 0. (+2/0) lies 4.15 eV above the valence-band top and 3.37 eV below the conduction-band bottom. It takes more than one electron at once (negative U), and there the charge +1 lies 0.43 eV higher.", "At a charge of +2, it has 3 O at 1.50 to 1.59 Å, and 2 O atoms have moved 0.9 to 1.2 Å towards it. At a charge of 0, it has 1 H at 1.33 Å and 2 O at 1.59 Å, and 2 H atoms have moved 1.2 to 1.3 Å off their sites.", "Formation energy, not settled: 4.77 eV with the Fermi level in mid-gap (−2.75 eV at the valence-band top and 5.55 eV at the conduction-band bottom), with a chemical potential, counted from the element at 0 K, of −3.28 eV for Be, in equilibrium with solid PH₃ from our own calculations, solid BeP₂O₆ from the Materials Project, solid Be₃(PO₄)₂·2H₂O from the Materials Project and solid P₁₅H (structure by analogy). By these energies the crystal can't form from H₂ and O₂ at 1000 K and 1 bar (−0.71 eV for H and −1.10 eV for O), so, of the growths that its competing phases allow, the one that needs the least of those gases is taken, whether or not it is the best. Where the energy is below zero, the defect would form until it had moved the Fermi level. These energies put the crystal 32 meV per atom above its competing phases of other formulas, so it is taken as level with them, which narrows the chemical potentials' range or fixes them.", "At a charge of +1 the defect can capture an electron from the conduction-band bottom, which frees 3.80 eV. Its luminescence isn't settled, since its levels aren't, so these numbers are only for information. The atoms then rearrange, by 23.3 amu^½ Å in mass-weighted distance, and give 2.69 eV to phonons, so the emission peaks at 1.10 eV. Of that relaxation, 0.16 eV is the correction for the cell's size, mostly for the ions' polarisation beyond it. The motion and its forces are only those within the cell. An atom moves by 1.5 Å or more, so that distance is too long if a like site lies nearer. By the forces that set off that motion, the phonons' mean energy is 44 meV, and so the Huang–Rhys factor is 61. That makes the band 0.81 eV wide at half its height in the cold, and 0.97 eV at 300 K. The two states' parabolas cross 0.11 eV up, which is the classical barrier to capture without light. Any error in HSE06's gap passes into these energies. This capture is at the level (+1/0), 3.72 eV above the valence-band top and 3.80 eV below the conduction-band bottom. That isn't among the levels above, since the state at a charge of +1 misses being stable by 0.43 eV where it comes nearest. In that state, with one unpaired electron and 65% of the atoms' spin on one P and one O, it has 3 O at 1.52 to 1.61 Å, and 2 O atoms have moved 0.9 to 1.2 Å off their sites.", "At a charge of 0, −1 and −2 at least one starting structure didn't settle, or rearranged the whole cell, and is left out.", "These further numbers aren't settled. States at a charge of 0, −1 and −2 aren't counted, since the whole cell rearranged. If they are counted, then by r²SCAN+rVV10's own states, at +2, +1, 0, −1 and −2, (+2/0) lies 3.63 eV above the valence-band top, (0/−2) lies 1.04 eV below the conduction-band bottom and the uncounted state at a charge of −1 misses being stable by 0.33 eV. The formation energy in mid-gap is then 4.50 eV, under the conditions of growth that favour the defect most.", "The remaining notes are on the crystal's structure and ground state.", "Its volume ends 6% smaller than in the measured structure from which it began. The calculation leaves out thermal and zero-point expansion."], "on_the_method": {"known_error": "This sort of defect wasn't checked systematically, but donors' levels deeper than 0.1 eV were 0.4 eV from measured ones on average, and anion vacancies' 0.6 eV; formation energies were 0.5 eV off for Schottky and Frenkel pairs, nearly all in halides, and a like calculation of neutral oxygen vacancies was 0.8 eV off."}}, "run_times": {"this_property": ["Our DFT code, r²SCAN single point (44 atoms, 32 k-points): 18 s on 4 vCPUs (AMD EPYC).", "Our DFT code, r²SCAN single point (44 atoms, 98 k-points): 16 s on 16 vCPUs (AMD EPYC).", "Our DFT code, r²SCAN single point with band energies (44 atoms, 32 k-points, bands at 26 k-points): 21 s on 16 vCPUs (AMD EPYC).", "Our DFT code, r²SCAN single point with band energies (44 atoms, 32 k-points, bands at 3 k-points): 21 s on 4 vCPUs (AMD EPYC).", "Our DFT code, HSE06 single point (44 atoms, 16 k-points): 65 s on 16 vCPUs (Intel Xeon).", "Our DFT code, r²SCAN single point with band energies (44 atoms, 36 k-points, bands at 4 k-points): 23 s on 4 vCPUs (Intel Xeon).", "Our DFT code, r²SCAN DFPT Γ-point phonons, permittivity and Born charges with their ground state (44 atoms, 32 k-points, further k-points of its own for the field's response): 2.6 min on 16 vCPUs (Intel Xeon).", "pydefect, finite-size charge corrections, 13 runs: 2 to 4 s each on 4 vCPUs, summing to 39 s.", "Its runs, timed or not, include those on the perfect crystal, and any on an element, but not those behind its hull of competing phases."]}}